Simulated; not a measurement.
{"formula": "NdMnSi", "space_group": "P4/nmm", "property": "magnetic ground state among collinear orders", "method": {"name": "r²SCAN", "program": "our DFT code", "known_error": "On metals of V to Ni other than oxides and halides in our tests, it told rightly whether a magnet has a net moment or is an antiferromagnet in 82 of 96, made strong magnets' net moments 14% too large on average, and gave moments to 13 of 22 that have no magnetic order. Its competing phases and elements may have used any of our builds. Put on one zero, their energies agreed within 0.13 meV per atom in nine of ten, but about one magnetic run in fifty ended in another state."}, "notes": ["The moments are spins alone, and a site's is that within a sphere whose radius is about 0.4 of its atom's shortest bond.", "Nd is calculated as trivalent, with its 4f electrons held in the core, so their moment and levels are left out. Its PAW file is pslibrary's, regenerated with an added f projector that was set by agreement with VASP.", "Plain r²SCAN's moments in the antiferromagnetic metals that we tested were about right where the measured ones are large, but 1 to 2 μB too high where those are about 2 μB or less. Plain r²SCAN also gives moments, small or large, to many metals that have no magnetic order.", "r²SCAN's large moments on Mn made several metals' volumes over 5% too large in our tests."], "caution": "Some of these results are doubtful; see the notes after them.", "values": {"magnetic_order_without_4f_moments": "antiferromagnetic", "kind_of_order_is_decided_in_this_method": true, "net_moment_without_4f_moments_μB_per_formula_unit": 0.0, "site_moments_without_4f_moments_μB": {"Mn": [3.74, -3.74]}, "list_of_orders": [{"order": "an order that has the ground state's share of opposed spins among its nearest pairs (spins opposed in all of the Mn–Mn pairs at 2.92 Å, none at 4.13 Å and none at 7.40 Å)", "energy_meV_per_magnetic_atom": -215}, {"order": "spins opposed in all of the Mn–Mn pairs at 2.92 Å, none at 4.13 Å and all at 7.40 Å", "energy_meV_per_magnetic_atom": -192}, {"order": "spins opposed in half of the Mn–Mn pairs at 2.92 Å, half at 4.13 Å and all at 7.40 Å", "energy_meV_per_magnetic_atom": -99}, {"order": "spins opposed in half of the Mn–Mn pairs at 2.92 Å, all at 4.13 Å and all at 7.40 Å", "energy_meV_per_magnetic_atom": -68}, {"order": "parallel spins", "energy_meV_per_magnetic_atom": 0}]}, "structure": {"origin_choice": 2, "cell": {"a": 4.127, "c": 7.396}, "sites": [["Nd", "2c", 0.25, 0.25, 0.3471], ["Mn", "2a", 0.75, 0.25, 0], ["Si", "2c", 0.25, 0.25, 0.7913]], "relaxed_in": "r²SCAN", "starting_structure": "a calculated one from the Materials Project"}, "measured": ["The measured magnetic order is antiferromagnetic, with both the Mn and the Nd moments ordered, by neutron scattering (quoted by Sakai et al., arXiv:2601.20281, 2026).", "A real order can be non-collinear, or repeat over a longer distance than any of the few arrangements that are calculated."], "ground_state": {"method": "r²SCAN", "program": "our DFT code", "energy_above_hull_meV_per_atom": 0}, "notes_on_the_results": {"notes": ["By their coarse meshes of k-points, the list's energies can be several meV off.", "Spins are opposed in all of the Mn–Mn pairs at 2.92 Å and in none at 4.13 Å. The spins form alternating (100) layers, 2.1 Å apart.", "This is the lowest state found from 30 collinear starts and from another calculation's result. The list's distances and energies, per Mn, are from rougher runs with fewer k-points, on one structure close to the final one. With the two compared states relaxed and with the full k-points, this state lies 162 meV per Mn below parallel spins. The list leaves out further states.", "Parallel spins end 161 meV per Mn lower from a later start than from an earlier one, which may come from another structure, other moments or another filling of the orbitals.", "The search for the ground state also went on from the structure and moments of another calculation of this crystal, which had ended lower than its usual starts, and whose times aren't counted here. That calculation began from its own structure, in space group P4/nmm, which may have been a measured one."]}}